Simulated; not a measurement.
{"formula": "Cs3Tl(SeO4)2", "space_group": "P-3m1", "property": "refractive index and optical absorption", "method": {"name": "r²SCAN by independent particles, moved to HSE06's gap, without excitons, local fields, phonons or spin–orbit coupling", "program": "dft", "known_error": "In our tests on 54 crystals with direct gaps over 1.2 eV, it missed the refractive index measured below the gap by 3% on average, while Abbe numbers were about a quarter too high, and absorption near the edge was often only half the measured."}, "notes": ["If p, d or f levels of Tl form a band edge, spin–orbit coupling mixes them, which can brighten a weak or forbidden transition, though not one that parity forbids, and can shrink the spread between polarisations.", "The onsets share the error of HSE06's gap. In our tests on 56 compounds of Tl, Pb or Bi, HSE06 without spin–orbit coupling missed the measured gap by 0.5 eV on average, and was usually too wide.", "The remaining notes are on the crystal's structure and ground state.", "The gap in r²SCAN is typically 20 to 30% too narrow, by our tests.", "With spin–orbit coupling a gap in r²SCAN is usually too narrow, so it needn't be nearer the real one than the gap without."], "caution": "Some of these results are doubtful; see the notes after them.", "values": {"refractive_index_at_long_wavelengths": 1.71, "electronic_permittivity": 2.93, "refractive_index_at_589_nm": 1.74, "refractive_index_at_589_nm_by_polarisation": {"across c": 1.73, "along c": 1.75}, "birefringence_at_long_wavelengths": 0.018, "birefringence_at_589_nm": 0.019, "abbe_number": 42, "onset_of_direct_absorption_at_1_per_μm_eV": 5.9, "onset_above_band_gap_eV": 0.88, "onset_of_direct_absorption_at_10_per_μm_eV": 5.98, "direct_absorption_at_589_nm_per_μm": 0, "efficiency_of_an_ideal_solar_cell_0.5_μm_thick_by_direct_absorption_percent": 0.0}, "structure": {"cell": {"a": 6.445, "c": 8.31}, "sites": [["Cs", "1a", 0, 0, 0], ["Cs", "2d", "1/3", "2/3", 0.3255], ["Tl", "1b", 0, 0, 0.5], ["Se", "2d", "1/3", "2/3", 0.7784], ["O", "2d", "1/3", "2/3", 0.9749], ["O", "6i", 0.1943, 0.8057, 0.7073]], "relaxed_in": "r²SCAN", "starting_structure": "a calculated one from the Alexandria database"}, "ground_state": {"method": "r²SCAN", "program": "dft", "energy_above_hull_meV_per_atom": 10, "magnetic_order": "none"}, "notes_on_the_results": {"notes": ["Every transition is moved up by 1.17 eV, which makes the least direct gap 5.56 eV, as in HSE06. The band gap in HSE06 is 5.02 eV, and without phonons nothing is absorbed between the two.", "The transition across r²SCAN's least direct gap, at A, is weak: its Kane energy 2|p|²/m is 0.03 eV, as a mean over polarisations (0.04 across c and 0.00 along c). That is summed over the 2 transitions within about 0.03 eV of the lowest. The first transition at that point whose mean Kane energy is 1 eV or more lies 0.45 eV higher.", "Direct absorption that is under 1 per μm, but can still matter in a thick piece, begins at the least direct gap of 5.56 eV.", "Some polarisation reaches 1 per μm at 5.83 eV, and at 5.93 eV all of them do, a spread of 0.10 eV. By axis, it is first reached at 5.93 eV across c and 5.83 eV along c.", "Up to 13 eV, the mean ε₂, smoothed by 0.1 eV, has peaks of 1.9 at 6.2 eV, 4.1 at 7.3 eV and 3.2 at 10.8 eV.", "Spin–orbit coupling, which is left out, narrows the least direct gap by 0.18 eV, and may move the onsets by as much."]}, "run_times": {"this_property": ["HSE06 single point with band energies (14 atoms, 18 k-points, bands at 2 k-points): 19 s on 16 vCPUs (Intel Xeon).", "r²SCAN single point with independent-particle optics (14 atoms, 72 k-points, 117 bands, k·p interpolation between the k-points): 43 s on 4 vCPUs (Intel Xeon).", "r²SCAN single point with independent-particle optics (14 atoms, 72 k-points, 1 k-point for the optics, 30 empty bands): 17 s on 4 vCPUs (Intel Xeon).", "Together these used 9.1 vCPU-minutes."]}}